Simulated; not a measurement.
{"formula": "Pd5AgZn6", "space_group": "Cmmm", "property": "plasma frequency and Fermi velocity", "method": {"name": "r²SCAN", "program": "The DFT code and BoltzTraP2 26.3.1", "known_error": "In our tests on 28 metals, its plasma frequencies missed the measured ones by 13% in the median and were mostly too high, most of all in the magnets Fe and FeSn, at 1.7 and 2.6 times the measured."}, "notes": ["BoltzTraP2 interpolated the bands from 551 irreducible k-points. The sums over the Fermi surface are at 300 K, without spin–orbit coupling. The plasma frequency is Drude's, unscreened. All electrons are taken to have one mean free path λ, which isn't calculated. Correlations that make electrons heavier are left out."], "caution": "The crystal's structure or ground state is in some doubt; see the notes after the results.", "values": {"plasma_frequency_eV": 6.99, "rms_fermi_velocity_1e5_m_per_s": 11.0, "resistivity_times_mean_free_path_1e-16_ohm_m2": 11.7, "lowest_plasma_frequency_eV": 6.04, "highest_plasma_frequency_eV": 8.6, "resistivity_times_mean_free_path_along_best_axis_1e-16_ohm_m2": 8.23, "resistivity_times_mean_free_path_along_worst_axis_1e-16_ohm_m2": 15.5}, "structure": {"cell": {"a": 4.033, "b": 12.103, "c": 6.973}, "sites": [["Pd", "2a", 0, 0, 0], ["Pd", "4i", 0, 0.334, 0], ["Pd", "4j", 0, 0.3351, 0.5], ["Ag", "2d", 0, 0, 0.5], ["Zn", "4l", 0, 0.5, 0.2417], ["Zn", "8n", 0, 0.1699, 0.2464]], "relaxed_in": "r²SCAN", "starting_structure": "a calculated one from the Alexandria database"}, "ground_state": {"method": "r²SCAN", "program": "dft", "energy_above_hull_meV_per_atom": 17, "magnetic_order": "none"}, "notes_on_the_results": {"notes": ["The plasma frequency is 8.60 eV along c, 6.04 along b and 6.04 along a, with a root mean square of 6.99. On their own k-mesh, these sums have 0.22 states per eV and atom at the Fermi level.", "The resistivity times λ is 8.23 × 10⁻¹⁶ Ω m² along c, 14.4 along a and 15.5 along b, with a harmonic mean of 11.7.", "The remaining notes are on the crystal's structure and ground state.", "The crystal's relaxation moved far from the starting structure."]}, "run_times": {"this_property": ["r²SCAN single point with band energies, 5 runs (12 atoms, 300 k-points): from 10 s (bands at 88 k-points) to 25 s (bands at 320 k-points) on 16 vCPUs (AMD EPYC), summing to 93 s.", "BoltzTraP2, band interpolation and Boltzmann transport, 3 runs (12 atoms, 7 bands): from 11 s (88 irreducible k-points) to 13 s (228 irreducible k-points) on 4 vCPUs (Intel Xeon), summing to 35 s.", "Together these used 27 vCPU-minutes."]}}